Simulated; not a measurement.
{"formula": "SrMn(AsO4)2", "space_group": "C2/m", "property": "electronic permittivity and Born charges", "method": {"name": "HSE06 perturbation theory, with the ions held, on the structure from r²SCAN+U (U = 1.7 eV on Mn), in its magnetic order and averaged over that order's domains", "program": "dft", "known_error": "In our tests of HSE06 on 15 magnetic insulators, beside four in which it gave no value or didn't finish, the electronic permittivity was typically 6% from the measured one, and no crystal's mean error was much over 10%, except in two compounds of Eu, whose values were 20 and 51% too high."}, "notes": ["The indices and the reflectance, at normal incidence, hold well below the gap and above the vibrations, and the polarisability is by Clausius and Mossotti's relation. A single permittivity is a mean over directions, and the single index and the reflectance follow from the mean electronic permittivity. The principal indices are listed lowest first, and the birefringence is their spread.", "Tensors have x along a and y in the plane of a and b, and a Born tensor is that of the atom at its site's listed position, with a row for each direction of the field. An element's sites are numbered in the structure's order.", "The structure's stability wasn't tested in HSE06.", "The remaining notes are on the crystal's structure and ground state.", "In our tests on oxides, the gap in r²SCAN with a U missed measured ones by 0.5 eV on average, and was about as often too wide as too narrow.", "r²SCAN+U can choose the wrong magnetic order, or give one to a crystal that really has none."], "structure": {"cell": {"a": 8.001, "b": 5.353, "c": 7.369, "beta": 93.81}, "sites": [["Sr", "2a", 0, 0, 0], ["Mn", "2c", 0, 0, 0.5], ["As", "4i", 0.3694, 0, 0.7036], ["O", "4i", 0.2325, 0, 0.5203], ["O", "4i", 0.3058, 0, 0.9128], ["O", "8j", 0.0046, 0.2423, 0.3104]], "relaxed_in": "r²SCAN+U (U = 1.7 eV on Mn)", "starting_structure": "a calculated one from the Alexandria database"}, "values": {"electronic_permittivity": 3.7, "refractive_index": 1.92, "principal_refractive_indices": [1.854, 1.939, 1.978], "birefringence": 0.124, "reflectance_below_the_gap": 0.1, "electronic_polarisability_Å3_per_formula_unit": 17.8, "electronic_permittivity_tensor": [[3.75, 0, -0.06], [0, 3.91, 0], [-0.06, 0, 3.45]], "born_charges_e": [{"site": "Sr", "mean": 2.67, "tensor": [[2.42, 0, 0.02], [0, 2.2, 0], [-0.46, 0, 3.39]]}, {"site": "Mn", "mean": 4.37, "tensor": [[5.03, 0, -1.2], [0, 4.85, 0], [0.75, 0, 3.25]]}, {"site": "As", "mean": 4.13, "tensor": [[4.26, 0, 1.05], [0, 4.91, 0], [-0.62, 0, 3.23]]}, {"site": "O1", "mean": -1.88, "tensor": [[-3.45, 0, -1.21], [0, -1.03, 0], [-0.68, 0, -1.18]]}, {"site": "O2", "mean": -1.73, "tensor": [[-1.7, 0, 0.17], [0, -1.45, 0], [0.52, 0, -2.04]]}, {"site": "O3", "mean": -2.02, "tensor": [[-1.42, -0.86, 0.29], [-0.87, -2.97, 0.9], [0.31, 0.69, -1.67]]}]}, "ground_state": {"method": "r²SCAN+U", "program": "dft", "energy_above_hull_meV_per_atom": 32, "magnetic_order": "antiferromagnetic"}, "run_times": {"this_property": ["HSE06 single point (24 atoms, 16 k-points, spin-polarised): 1.9 min on 16 vCPUs (Intel Xeon).", "HSE06 DFPT permittivity and Born charges with their ground state (24 atoms, 16 k-points, further k-points of its own for the field's response, spin-polarised): 12 min on 32 vCPUs (Intel Xeon).", "Together these used 6.7 vCPU-hours."]}}